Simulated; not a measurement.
{"formula": "CsGeBr3", "space_group": "R3m", "property": "the band gap in the modified Becke–Johnson potential, a semilocal stand-in for a hybrid", "method": {"name": "the mBJ potential, starting from the crystal as relaxed in r²SCAN+rVV10", "program": "VASP 6.6.1", "run_in": "mBJ", "in_general": "Tran and Blaha's potential (2009) is made for gaps. It is self-consistent on the ground state's structure and magnetic order, without spin–orbit coupling. In our tests against measured gaps, it erred by 0.2 eV without bias for 29 common s–p semiconductors, where r²SCAN was 0.55 too low. mBJ averaged 0.7 too low for wide-gap insulators, 0.4 for empty d shells and 1.3 for copper(I). Open d shells can be far off. VASP gives the potential and its levels, and our own scripts find the band edges.", "caveats": ["The authors of mBJ fitted its two parameters to the measured band gaps of 23 solids, and this crystal may have been among them."]}, "values": {"band_gap_in_mBJ_in_eV": 1.42, "excess_of_the_least_direct_gap_over_the_band_gap_in_mBJ_in_eV": 0}, "structure": {"cell": {"a": 7.827, "c": 9.849}, "sites": [["Cs", "3a", 0, 0, 0], ["Ge", "3a", 0, 0, 0.4767], ["Br", "9b", 0.1606, 0.8394, 0.3423]], "relaxed_in": "r²SCAN+rVV10", "starting_structure": "a calculated one from the Materials Project"}, "notes_on_the_results": {"notes": ["Band gap in mBJ, by VASP, on the structure that r²SCAN+rVV10 gave: 1.42 eV, direct, at the zone-boundary point k = (0, 0, 1.5). Here k is in the reciprocal axes of the conventional cell.", "The potential's strength c, which follows from the cell's mean of |∇ρ|/ρ, is 1.31. Becke and Johnson's own potential has c = 1.", "Band gap in r²SCAN+rVV10 itself, by our DFT code in the ground state: 1.20 eV, direct, at the zone-boundary point k = (0, 0, 1.5)."]}, "run_times": {"this_calculation": ["VASP, mBJ ground state and band-edge search (5 atoms, 54 k-points): 3.6 min on 16 vCPUs (AMD EPYC)."]}}